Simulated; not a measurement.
{"formula": "Ag4P2S7", "space_group": "C2/c", "property": "point defect", "of": {"defect": "Cl on S's site", "site": ["S", "8f", 0.0047, 0.3654, 0.5993]}, "method": {"name": "HSE06 supercell at one k-point, with the atoms held where r²SCAN left them after a search in PBEsol, and corrected for its size", "program": "VASP 6.6.1, with our DFT code for the band gap and the permittivities, and pydefect 0.10.1 for the correction"}, "notes": ["Only the nearest neighbours are listed, so longer bonds may be left out.", "The remaining notes are on the crystal's structure and ground state.", "r²SCAN puts Cu's and Ag's filled d levels too high, so such a compound's gap is typically 0.6 to 1.1 eV too narrow, and can close."], "caution": "Some of these results are doubtful; see the notes after them.", "values": {"host_band_gap_eV": 2.9, "stable_charges": [1, -1], "transition_levels": [{"charges": "+1/-1", "above_valence_band_eV": 1.57, "below_conduction_band_eV": 1.33}]}, "structure": {"cell": {"a": 10.881, "b": 6.547, "c": 16.333, "beta": 106.73}, "sites": [["Ag", "8f", 0.0394, 0.2153, 0.0538], ["Ag", "8f", 0.2421, 0.2084, 0.662], ["P", "8f", 0.1088, 0.1779, 0.8567], ["S", "4e", 0, -0.0024, 0.25], ["S", "8f", 0.0047, 0.3654, 0.5993], ["S", "8f", 0.1731, 0.064, 0.4359], ["S", "8f", 0.2439, 0.1786, 0.1766]], "relaxed_in": "r²SCAN", "starting_structure": "a measured one from the Crystallography Open Database"}, "ground_state": {"method": "r²SCAN", "program": "our DFT code", "energy_above_hull_meV_per_atom": 0, "magnetic_order": "none"}, "notes_on_the_results": {"notes": ["Charges from +1 to −1 were calculated, in a supercell of 78 atoms whose images lie 10.9 Å apart. There, at one mean-value k-point, away from Γ, VASP relaxed twelve defect structures with PBEsol, and then, with r²SCAN, the best at each charge that the defect held. A relaxation stops, often at its first step in the second functional, once it is predicted to gain under 4 meV more in the first or 8 meV in the second, and that gain is counted. One that runs out of steps may have up to 50 meV left. The size correction (after Kumagai and Oba) uses a static permittivity of 8.6 to 11.7 by axis. Of three sites it is on the one that is lowest at a charge of +1, by 0.06 and 0.67 eV in PBEsol. Its other charges were started only there, and on another site its levels may differ. Of the four sites that S has, only three were calculated.", "VASP then ran HSE06 on four of the defect's structures and on the perfect cell, with the atoms held. Those are the states that were stable in r²SCAN or might become so, and the hybrid hasn't tested any other charge. The valence-band top is the perfect cell's highest level, moved by r²SCAN's step from its k-point to the true top, and the gap of 2.9 eV is HSE06's by our DFT code.", "As the Fermi level rises through the gap, the defect's charge goes from +1 to −1. (+1/−1) lies 1.57 eV above the valence-band top and 1.33 eV below the conduction-band bottom. It takes more than one electron at once (negative U), and there the charge 0 lies 0.25 eV higher.", "Counting from the valence-band top, the study from r²SCAN's energies, in the same gap, has (+1/−1) at 1.53 eV.", "At a charge of +1, it has 1 P at 2.04 Å, where S had 1 P at 2.01 Å and 2 Ag at 2.60 to 2.69 Å (of which 2 Ag are now 3.34 to 3.50 Å away), and one Ag atom has moved 1.1 Å away from the defect's site. At a charge of −1, it has 3 Ag at 2.49 to 2.65 Å and 1 P at 2.93 Å, where S had 1 P at 2.01 Å and 2 Ag at 2.60 to 2.69 Å, and lies 0.8 Å off the site.", "HSE06 often makes so wide a gap too narrow, by a few tenths of an eV or, in the widest, by over 2 eV, so levels may lie further from one edge or both than is given, and one just inside the true gap may be missed."], "on_the_method": {"known_error": "Twenty donors' levels were 0.13 eV from measured ones on average, but the eight deeper than 0.1 eV were 0.3 off and the worst 1.2."}}, "run_times": {"this_property": ["Our DFT code, r²SCAN single point (26 atoms, 15 k-points): 15 s on 4 vCPUs (AMD EPYC).", "Our DFT code, HSE06 single point with band energies (26 atoms, 15 k-points, bands at 2 k-points): 4.5 min on 16 vCPUs (AMD EPYC).", "Our DFT code, r²SCAN single point with band energies (26 atoms, 36 k-points, bands at 4 k-points): 11 s on 16 vCPUs (AMD EPYC).", "Our DFT code, r²SCAN DFPT Γ-point phonons, permittivity and Born charges with their ground state (26 atoms, 32 k-points, further k-points of its own for the field's response): 2.5 min on 16 vCPUs (AMD EPYC).", "pydefect, finite-size charge corrections, 18 runs: 2 to 4 s each on 4 vCPUs, summing to 43 s.", "Its runs, timed or not, include those on the perfect crystal, and the semilocal search for the defect's structures."]}}